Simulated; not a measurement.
{"formula": "TiFe6Ge6", "space_group": "P6/mmm", "property": "dilute substitutional solute", "of": {"solute": "Ga"}, "method": {"name": "r²SCAN supercell, relaxed in a fixed cell and corrected for its strain", "program": "dft", "known_error": "In pure non-magnetic metals, plain r²SCAN missed 22 measured heats of solution by 0.13 eV on average and up to 0.5, 32 changes of volume by 0.6 Å³ and up to 3.8, with transition metals' the worst, and 18 bindings with a vacancy by 0.07 eV and up to 0.2, and all three heats at saturation were 0.3 to 0.7 eV too high; no compound was checked; no magnet was checked in this functional."}, "notes": ["One atom of Ga took the place of one of Ge or Ti or Fe in an antiferromagnetic supercell of 52 atoms that repeats every 9.5 Å, and the atoms were relaxed in the fixed cell. Each of five unlike sites was calculated.", "An element's sites are numbered in the order in which the structure lists them.", "The remaining notes are on the crystal's structure and ground state.", "r²SCAN puts the magnetic metals Cr, Fe and Co too low in energy beside many of their compounds, so one that has been made can seem unstable, most of all where that element is among its competing phases.", "r²SCAN can give a metal moments that are too large, or that the real one lacks, and can choose the wrong order."], "caution": "Some of these results are doubtful; see the notes after them.", "values": {"heat_of_solution_from_its_element_eV": null, "heat_of_solution_at_saturation_eV": null, "change_of_volume_Å3_per_solute_atom": null}, "structure": {"cell": {"a": 5.024, "c": 8.077}, "sites": [["Ti", "1a", 0, 0, 0], ["Fe", "6i", 0.5, 0, 0.2494], ["Ge", "2c", "1/3", "2/3", 0], ["Ge", "2d", "1/3", "2/3", 0.5], ["Ge", "2e", 0, 0, 0.3308]], "relaxed_in": "r²SCAN", "starting_structure": "a calculated one from the Materials Project"}, "ground_state": {"method": "r²SCAN", "program": "dft", "energy_above_hull_meV_per_atom": 7, "magnetic_order": "antiferromagnetic"}, "notes_on_the_results": {"notes": ["With the Ga on Ge1, a check fails. It changes the moments of atoms over 5.0 Å away by up to 0.3 μB, so the supercell has left the crystal's magnetic state. So the numbers below are only as calculated, and none counts as a value.", "Its heat of solution on Ge2 is −0.43 eV, counted from α-Ga (space group Cmce), so dissolving it gives off heat. That is for the growth of the host that favours the solute most, with a chemical potential, counted from the element at 0 K, of 0.00 eV for Ge, in equilibrium with elemental Ge. The heat would be −0.27 eV on Ge1, −0.17 eV on Ge3, 1.54 eV on Ti and 1.61 eV on Fe, in the growth that favours each. At saturation the heat on Ge2 is −0.21 eV, with chemical potentials, counted from the elements at 0 K, of −0.22 eV for Ga and 0.00 eV for Ge, in equilibrium with solid Fe₃Ge from the Materials Project and solid Fe₆GaGe (structure by analogy). That heat depends on how stable solid Fe₆GaGe really is, for which only a predicted structure was used. With little or no cost even then, it may dissolve far beyond the dilute limit, or form a compound that isn't listed.", "With the Ga on Ge2, relaxing moves the nearest atoms: 6 Fe by 0.02 Å outwards; 3 Ge by 0.05 Å inwards. The Ga stays on the site, and as nearest neighbours has 6 Fe at 2.51 Å and 3 Ge at 2.85 Å. By the cell's stress and the host's bulk modulus, each atom of Ga would hardly change the crystal's volume, by 0.0 Å³. The Ga itself has next to no moment. The cell has a net moment of 1.16 μB.", "On Ge3 the Ga would change the volume by −0.3 Å³, and has 6 Fe at 2.62 Å, 1 Ge at 2.65 Å and 1 Ti at 2.82 Å. On Ti it would change the volume by +5.7 Å³, and has 8 Ge at 2.68 to 2.99 Å. On Fe it would change the volume by +4.0 Å³, and has 4 Fe at 2.50 Å and 6 Ge at 2.54 to 2.70 Å.", "No site between the atoms was calculated. Each cell was relaxed again after the Ga had been pushed 0.3 Å off its place, so that no symmetry could hold it. That gained no more than 0.02 eV. A lower form may still have been missed. Zero-point motion and the entropy of vibrations are left out.", "Only the neutral solute was calculated. The host's bands only touch or overlap slightly, so the real crystal may have a gap, and a charged solute may then cost less."]}, "run_times": {"this_property": ["Choice of a supercell: 2 s on 16 vCPUs (AMD EPYC).", "r²SCAN single point, 8 runs (spin-polarised): from 40 s (13 atoms, 864 k-points) to 7.8 min (52 atoms, 6×6×6 k-mesh) on 16 vCPUs (AMD EPYC), summing to 31 min.", "r²SCAN relaxation in a fixed cell, 15 runs (52 atoms, 3×3×3 k-mesh, spin-polarised): from 68 s (4 steps) to 4.3 min (7 steps) on 16 vCPUs (AMD EPYC), summing to 33 min.", "Together these used 17 vCPU-hours.", "Its runs, timed or not, include those on the perfect crystal, but not any shared ones behind its elements' energies and its competing phases."]}}